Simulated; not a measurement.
{"formula": "Li2Sn2S3", "space_group": "C2/m", "property": "spin–orbit splittings at the band edges", "method": {"name": "r²SCAN with spin–orbit coupling", "program": "dft", "known_error": "In our tests on 11 semiconductors with no atom heavier than tellurium, r²SCAN's split-off energies were typically 5% under the measured ones (in Carrier and Wei, arXiv:cond-mat/0403409), while its gaps are usually too narrow, and its spin splittings have had only one test against measurement (Sakano et al., arXiv:1205.3005)."}, "notes": ["The bands, and so the gap, were made self-consistent with spin–orbit coupling, with no atom moved.", "The crystal has an inversion, which with time reversal keeps every level twofold, so no band's spins are split.", "Coordinates of k are in the reciprocal axes of the conventional cell."], "values": {"r²SCAN_gap_without_the_coupling_eV": 0.58, "r²SCAN_gap_with_the_coupling_eV": 0.55, "valence_top_at": "Γ", "conduction_bottom_at": "zone-boundary point k = (1, 0, 0)", "valence_spin_splitting_meV": 0, "valence_spin_splitting_coefficient_α_eV_Å": 0, "conduction_spin_splitting_meV": 0, "conduction_spin_splitting_coefficient_α_eV_Å": 0}, "structure": {"cell": {"a": 13.277, "b": 4.094, "c": 6.424, "beta": 118.44}, "sites": [["Li", "4i", 0.1882, 0, 0.0487], ["Sn", "4i", 0.4063, 0, 0.6453], ["S", "2a", 0, 0, 0], ["S", "4i", 0.2294, 0, 0.7145]], "relaxed_in": "r²SCAN", "starting_structure": "a calculated one from the Alexandria database"}, "ground_state": {"method": "r²SCAN", "program": "dft", "energy_above_hull_meV_per_atom": 39, "magnetic_order": "none"}, "notes_on_the_results": {"notes": ["Without the coupling, neither edge is a threefold level that lies clear of the other bands, so no split-off energy is given.", "The remaining notes are on the crystal's structure and ground state.", "At its size, the gap in r²SCAN is typically 20 to 40% too narrow, by our tests, and can be under half the real one."]}, "run_times": {"this_property": ["r²SCAN+SOC single point with band energies (7 atoms, 120 k-points, with a search for the band edges over many further k-points): 10 s on 16 vCPUs (Intel Xeon)."]}}